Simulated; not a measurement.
{"formula": "Ba2Au3Bi", "space_group": "Fmmm", "property": "orbital make-up of the electronic states", "method": {"name": "r²SCAN, with Löwdin's projections of the states", "program": "our DFT code", "known_error": "In our tests on 61 crystals, our DFT code and VASP agreed within 0.05 eV on a centre and 1 point on a share nine times in ten, but another choice of orbitals often changes a share by 10 to 60% of itself, and typically moves a centre by 0.1 eV, or by 0.3 for an early metal's d and 0.7 for a metal's p."}, "notes": ["Our DFT code projects the states on free atoms' orbitals, made orthogonal by Löwdin's method, and our own script averages over energy, so counts and shares are approximate.", "A shell's centre is the mean energy of the middle 80% of its filled states, over all its element's atoms, and its marks are the means around their 10% and 90% points. Its count includes its share of the bonds, so a formally empty shell has one too.", "Energies are from the Fermi level, and states are counted down to −12 eV, or −17 for Ba 5p, Bi 6s and Bi 6p. A shell may have gaps between its marks, so its centre is a mean and needn't be a level. Weight in a distant band can pull a mark far out, and the centre too.", "Densities of states are of both spins, and are converged to about 5%, except beside narrow peaks and in dips. Those at the Fermi level are averaged over about 0.1 eV, so beside a steep edge they take in its tail.", "The rest of the states lies in shells that aren't named, such as most elements' outer s, or in no orbital, as between the atoms. Most metals' empty p shells aren't projected on, so their neighbours' counts and shares take in part of that weight.", "The empty d shell of Ba is projected on for the shares, and not for the counts.", "The d shell of Ba is wide enough to take in part of the neighbours' states, so its weight at the Fermi level can be too high.", "These states are calculated without spin–orbit coupling, which would split Au 5d, Ba 5p and Bi 6p."], "structure": {"cell": {"a": 8.881, "b": 9.813, "c": 17.035}, "sites": [["Ba", "8f", 0.25, 0.25, 0.25], ["Ba", "8g", 0.2366, 0, 0], ["Au", "8i", 0, 0, 0.1643], ["Au", "16m", 0, 0.2445, 0.0814], ["Bi", "8i", 0, 0, 0.3355]], "relaxed_in": "r²SCAN", "starting_structure": "a calculated one from the Alexandria database"}, "values": {"filled_shells": {"Ba 5p": {"electrons_per_atom": 6.0, "centre_eV": -13.98, "lower_mark_eV": -14.2, "upper_mark_eV": -13.7}, "Au 5d": {"electrons_per_atom": 9.8, "centre_eV": -4.3, "lower_mark_eV": -5.3, "upper_mark_eV": -3.2}, "Bi 6s": {"electrons_per_atom": 1.9, "centre_eV": -10.87, "lower_mark_eV": -11.5, "upper_mark_eV": -6.7}, "Bi 6p": {"electrons_per_atom": 4.3, "centre_eV": -2.21, "lower_mark_eV": -5.1, "upper_mark_eV": -0.7}}, "states_at_the_fermi_level_per_eV_per_atom": 0.31, "mean_states_per_eV_per_atom_in_ranges_from_the_fermi_level": {"−1.5 to 0 eV": 0.48, "−0.3 to 0 eV": 0.15, "0 to 0.3 eV": 0.4, "0 to 1.5 eV": 0.49}, "shares_at_the_fermi_level_percent": {"Ba 5d": 39, "Bi 6p": 24, "Au 5d": 10, "Bi 6s": 1, "the rest": 25}, "states_at_the_fermi_level_per_eV_per_atom_of_its_element": {"Ba 5d": 0.36, "Au 5d": 0.064, "Bi 6s": 0.013, "Bi 6p": 0.45}}, "ground_state": {"method": "r²SCAN", "program": "our DFT code", "energy_above_hull_meV_per_atom": 45, "magnetic_order": "none"}, "notes_on_the_results": {"notes": ["Within 1.5 eV of the Fermi level the density of states, per eV and atom and averaged over about 0.1 eV, is highest (0.97) at −1.10 eV. It stays above half of that from −1.48 to −0.88 eV. Within 1.5 eV of the Fermi level it is lowest (0.089) at −0.25 eV."]}, "run_times": {"this_property": ["Our DFT code, r²SCAN single point with density of states, 2 runs (12 atoms, 6×6×6 k-mesh, 11×11×11 k-mesh for the density of states): 57 to 64 s each on 16 vCPUs (AMD EPYC).", "Of these, the runs added for the analysis of the shells (methods run: r²SCAN) used 15 vCPU-minutes.", "Of these, the runs added for the analysis of the Fermi level (methods run: r²SCAN) used 17 vCPU-minutes.", "A calculation may also rest on runs that weren't added for it."]}}